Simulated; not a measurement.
{"formula": "AlN", "space_group": "F-43m", "property": "the electronic and static permittivities, Born charges and optical vibrations at Γ", "method": {"name": "the dielectric response, starting from the crystal as relaxed in HSEsol", "program": "our DFT code", "run_in": "HSEsol", "as_run": ["Our DFT code calculated the response to a field and the vibrations at Γ by perturbation theory in HSEsol, for the relaxed crystal."], "by_quantity": ["birefringence: HSEsol, of the electrons alone, at long wavelengths; in size", "refractive index: HSEsol, of the electrons alone, at long wavelengths"], "in_general": "Perturbation theory gives the electronic permittivity and, except in most magnets, the Born charges. Where it can't take the ground state's functional, another stands in. Harmonic vibrations give the ions' part. Against measurements, r²SCAN's electronic permittivity was typically 5% off (HSE06's 2%), at worst 31% high or 66% low, and the top frequency 3%. Across 120 crystals, r²SCAN's static permittivity was typically 4% off below 20, and 21% above. Our DFT code gives the electrons' response and force constants. A repeat uses VASP. Our own scripts take slopes where runs give only forces or Berry phases, impose symmetry and sum rules, find the modes, and apply Gonze and Lee's formulas."}, "notes": ["Our DFT code calculated the response to a field and the vibrations at Γ by perturbation theory in HSEsol, for the relaxed crystal."], "values": {"electronic_permittivity": 4.2, "static_permittivity": 7.9, "refractive_index": 2.048, "birefringence": 0, "lowest_optical_vibration_at_Γ_in_cm⁻¹": 673, "highest_vibration_at_Γ_without_the_longitudinal_shift_in_cm⁻¹": 673, "highest_vibration_at_Γ_with_the_longitudinal_shift_in_cm⁻¹": 926}, "structure": {"cell": {"a": 4.348}, "sites": [["Al", "4a", 0, 0, 0], ["N", "4c", 0.25, 0.25, 0.25]], "relaxed_in": "HSEsol", "starting_structure": "a calculated one from the Materials Cloud three-dimensional crystals database, as copied in the data set Massive Atomic Diversity"}, "notes_on_the_results": {"notes": ["Electronic permittivity ε∞, with the ions held: 4.20. Well below the gap and above the vibrations, the mean gives a refractive index of 2.048.", "Born charges in e, as means over directions: Al +2.56, N −2.56.", "Static permittivity, with the ions free and the cell held: 7.94. The ions' part comes from the vibration at 673 cm⁻¹, whose kinetic energy is 66% N and 34% Al.", "Optical vibrations at Γ, without the longitudinal shift, in cm⁻¹: 673* (×3). Those marked * are infrared-active. With the field that a long polar wave brings, the highest frequency in any direction is 926 cm⁻¹."]}, "run_times": {"this_calculation": ["Our DFT code, HSEsol DFPT Γ-point phonons with their ground state (2 atoms, 432 k-points): 10 s on 16 vCPUs (Intel Xeon).", "Our DFT code, HSEsol single point (2 atoms, 5×5×5 k-mesh): 2 s on 16 vCPUs (Intel Xeon).", "Our DFT code, HSEsol DFPT permittivity and Born charges with their ground state (2 atoms, 5×5×5 k-mesh, 6×6×6 k-mesh for the field's response in a reduced basis, 4×4×4 k-mesh for the exact exchange in that response): 19 s on 16 vCPUs (AMD EPYC).", "Together these used 8.3 vCPU-minutes."]}}